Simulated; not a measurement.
{"formula": "Fe10OF19", "space_group": "P1", "property": "Bader charges", "method": {"name": "r²SCAN+U (U = 2.5 eV on Fe), with Bader's analysis of the density", "program": "our DFT code", "known_error": "In our tests on over 100 crystals, our DFT code's and VASP's mean charges of an element differed by 0.01 e in the median, and by about 0.3 e at most, in perchlorates, where our DFT code's match a calculation with all the electrons."}, "notes": ["Sites are numbered by element in the order of the structure's list, and are given only where an element's atoms differ by 0.05 e or more.", "A Bader charge is not an oxidation state: in a salt it's usually smaller, and in an alloy it also counts how the atoms share the space.", "Our own script averages the atoms' charges, and gives any maximum of the density on a bond between two like atoms of a non-metal or metalloid to those atoms.", "The remaining notes are on the crystal's structure and ground state.", "In our tests on five chlorides and bromides, the gap in r²SCAN with a U was up to 1.5 eV too narrow. We have tested no fluoride, whose gap may be several eV too narrow.", "r²SCAN+U can choose the wrong magnetic order, or give one to a crystal that really has none."], "structure": {"cell": {"a": 4.708, "b": 5.733, "c": 13.606, "alpha": 81.2, "beta": 89.77, "gamma": 89.65}, "sites": [["Fe", "1a", 0, 0, 0], ["Fe", "1a", -0.0027, 0.4091, 0.7997], ["Fe", "1a", 0.006, 0.8105, 0.5941], ["Fe", "1a", 0.4962, 0.5036, 0.0011], ["Fe", "1a", 0.4986, 0.3111, 0.5995], ["Fe", "1a", 0.5003, 0.9062, 0.7986], ["Fe", "1a", 0.5021, 0.0982, 0.1997], ["Fe", "1a", 0.5117, 0.6941, 0.3956], ["Fe", "1a", 0.9793, 0.2301, 0.3954], ["Fe", "1a", 0.9847, 0.5991, 0.2077], ["O", "1a", 0.7993, 0.5044, 0.346], ["F", "1a", 0.1942, 0.6781, 0.0629], ["F", "1a", 0.1959, 0.4894, 0.6586], ["F", "1a", 0.2008, 0.9051, 0.451], ["F", "1a", 0.1987, 0.0857, 0.8585], ["F", "1a", 0.2052, 0.2654, 0.2687], ["F", "1a", 0.2864, 0.3806, 0.4625], ["F", "1a", 0.2962, 0.181, 0.0608], ["F", "1a", 0.2993, 0.5861, 0.8592], ["F", "1a", 0.3025, 0.9882, 0.656], ["F", "1a", 0.3012, 0.7806, 0.2575], ["F", "1a", 0.6891, 0.637, 0.5426], ["F", "1a", 0.6991, 0.8231, 0.9391], ["F", "1a", 0.7021, 0.416, 0.1399], ["F", "1a", 0.7013, 0.2284, 0.7378], ["F", "1a", 0.7143, 0.0196, 0.3398], ["F", "1a", 0.7961, 0.3227, 0.9393], ["F", "1a", 0.7983, 0.919, 0.1393], ["F", "1a", 0.8041, 0.7324, 0.7369], ["F", "1a", 0.8022, 0.1385, 0.5317]], "relaxed_in": "r²SCAN+U (U = 2.5 eV on Fe)", "starting_structure": "a calculated one from the Materials Project"}, "values": {"mean_charges_e": {"Fe": 1.64, "O": -1.21, "F": -0.8}, "charges_of_unlike_sites_e": {"Fe1": 1.61, "Fe2": 1.61, "Fe3": 1.61, "Fe4": 1.61, "Fe5": 1.61, "Fe6": 1.61, "Fe7": 1.61, "Fe8": 1.58, "Fe9": 2.02, "Fe10": 1.59}, "mean_basin_volumes_Å3": {"Fe": 9.6, "O": 14.3, "F": 13.3}}, "ground_state": {"method": "r²SCAN+U", "program": "our DFT code", "energy_above_hull_meV_per_atom": 15, "magnetic_order": "ferrimagnetic"}, "run_times": {"this_property": ["Our DFT code, r²SCAN+U single point with Bader charges (30 atoms, 112 k-points, spin-polarised): 7.9 min on 16 vCPUs (Intel Xeon)."]}}